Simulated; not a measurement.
{"formula": "Fe2NiAu", "space_group": "P4/mmm", "property": "magnetic moments under pressure", "method": {"name": "r²SCAN, from cells of slightly less and more volume with the shape and atoms relaxed, at 0 K", "program": "dft", "known_error": "In our tests of r²SCAN on three strongly magnetic metals, the net moment's fall with pressure was within 12% of the measured one in two of them, but three times too small in YFe₂, and in 29 crystals whose d ln m/d ln V was 1 or more, another meta-GGA found no magnetic order in half, and typically differed by a factor of two in the rest."}, "notes": ["The values leave out spin–orbit coupling.", "The remaining notes are on the crystal's structure and ground state.", "r²SCAN puts the magnetic metals Cr, Fe and Co too low in energy beside many of their compounds, so one that has been made can seem unstable, most of all where that element is among its competing phases.", "r²SCAN can give a metal moments that are too large, or that the real one lacks, and can choose the wrong order."], "values": {"log_moment_slope_with_log_volume": 0.44, "hydrostatic_bulk_modulus_GPa": 177}, "structure": {"cell": {"a": 3.67, "c": 3.871}, "sites": [["Fe", "2e", 0, 0.5, 0.5], ["Ni", "1a", 0, 0, 0], ["Au", "1c", 0.5, 0.5, 0]], "relaxed_in": "r²SCAN", "starting_structure": "a calculated one from the Alexandria database"}, "ground_state": {"method": "r²SCAN", "program": "dft", "energy_above_hull_meV_per_atom": 61, "magnetic_order": "ferromagnetic"}, "notes_on_the_results": {"notes": ["With 2% less and more volume (steps of 0.02 in ln V), and the shape and atoms relaxed, in the same magnetic order, the pressure changes by +3.71 and −3.37 GPa, which is a bulk modulus of 177 GPa. Each 1% of volume changes a by 0.33% and c by 0.33%.", "The integral of the spin density's size, which is 1.93 μB per atom, changes by −0.90% when squeezed and by +0.87% when stretched, so d ln m/d ln V is 0.44. The net moment changes by −0.052 and +0.051 μB per formula unit."]}, "run_times": {"this_property": ["r²SCAN relaxation in a fixed cell, 7 runs (4 atoms, 3,888 k-points, spin-polarised, 1 step): 15 to 27 s each on 16 vCPUs (Intel Xeon), summing to 2.2 min."]}}